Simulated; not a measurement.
{"formula": "Sc6RuAs2", "space_group": "P-62m", "property": "magnetic ground state among collinear orders", "method": {"name": "r²SCAN", "program": "dft", "known_error": "On metals with no moment on V to Ni or in an f shell in our tests, it told rightly whether a magnet has a net moment or is an antiferromagnet in 4 of 7, gave moments to 7 of 18 that have no magnetic order, and made weak magnets' moments several times too large. Its competing phases and elements may have used any of our builds. Put on one zero, their energies agreed within 0.13 meV per atom in nine of ten, but about one magnetic run in fifty ended in another state."}, "notes": ["The moments are spins alone, and a site's is that within a sphere whose radius is about 0.4 of its atom's shortest bond.", "A label such as Sc1 counts that element's sites, in the structure's order.", "The polarisation is averaged over about 0.1 eV."], "caution": "Some of these results are doubtful; see the notes after them.", "structure": {"cell": {"a": 7.337, "c": 3.889}, "sites": [["Sc", "3f", 0.406, 0, 0], ["Sc", "3g", 0.7546, 0, 0.5], ["Ru", "1a", 0, 0, 0], ["As", "2d", "1/3", "2/3", 0.5]], "relaxed_in": "r²SCAN", "starting_structure": "a calculated one from the Open Quantum Materials Database"}, "values": {"magnetic_order": "ferromagnetic", "kind_of_order_is_decided_in_this_method": false, "net_moment_μB_per_formula_unit": 0.84, "magnetisation_T": 0.054, "site_moments_μB": {"Sc1": [0.23, -0.11], "Sc2": [0.09, 0.02]}, "spin_polarisation_at_fermi_level_percent": 44, "list_of_orders": [{"order": "parallel spins (0.3 μB on Sc)", "energy_meV_per_magnetic_atom": 0}, {"order": "parallel spins", "energy_meV_per_magnetic_atom": 5.2}, {"order": "spins opposed in 2/3 of the Sc1–Sc1 pairs at 3.86 Å", "energy_meV_per_magnetic_atom": 5.7}, {"order": "no moments", "energy_meV_per_magnetic_atom": 24}]}, "ground_state": {"method": "r²SCAN", "program": "dft", "energy_above_hull_meV_per_atom": 18}, "notes_on_the_results": {"notes": ["By their coarse meshes of k-points, the list's energies can be several meV off.", "The magnetic order is undecided, since the lowest states are too close to rank with confidence. One of them has a net moment of 2.8 μB per formula unit, and the values are for another. DFT often gives a metal weak moments that the real one lacks, so this one's may not be real.", "This is the lowest state found from 13 collinear starts. The list's distances and energies, per magnetic atom, are from rougher runs with fewer k-points, on the structure relaxed from parallel spins. With the two compared states relaxed and with the full k-points, the best other state lies 2.2 meV per magnetic atom higher. The atoms that count as magnetic here are 1/3 of the Sc.", "In its magnetic order, a distortion shifts atoms by up to 0.08 Å, which is averaged out in the structure that is given."]}}